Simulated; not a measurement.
{"property": "core-level binding energies and their shifts (XPS)", "surface": "bare TiN(100)", "species": "What this step leaves on the surface.", "step": "Dissociative adsorption, on bare TiN(100): TiCl₄ dissociates at its bond to Cl", "equation": "TiCl₄ → TiCl₃* + Cl*", "notation": "A star marks what is bound to the surface.", "molecules": ["TiCl₄, titanium tetrachloride"], "structure_from": "r²SCAN+rVV10 in our DFT code relaxed it, after a search with a learned potential. In that functional the step's energy is -3.33 eV, where a negative one is downhill. That doesn't show that the step occurs, and the product may have lower forms.", "series": ["Core levels after a step on several surfaces: TiCl₄ dissociates at its bond to Cl, changing the surface", "Core levels after a step on bare TiN(100): MCl₄ dissociates at its bond to Cl, changing the central atom M", "Core levels after a step on bare TiN(100): TiL₄ dissociates at its bond to L, changing the ligand L", "Core levels after a step on bare TiN(100): TiCl₄ loses one Cl after another, the first as it arrives from the gas, changing the number of ligands already lost"], "slab": "The slab was cut from the bulk crystal, with 4 atomic layers. The lowest 2 are held at the bulk's places. Here its cell has 53 Ti, 52 N and 4 Cl in all, on 1.16 nm², which makes 0.86 of the added species per nm².", "definition": "A binding energy is the energy that takes one electron out of that atom's core shell, with the other electrons relaxed and the nuclei held, as in the main line of an X-ray photoelectron spectrum (XPS). It counts from the Fermi level. For a shift from a gas, the clean face's work function is added. A shift is this line less the other, so that a positive one is a higher binding energy. Its initial-state part is the change in the depth of the shell's Kohn–Sham level without a hole, and its final-state part is the rest, which is negative where the hole is better screened. Satellites, multiplets and vibrations are left out.", "method": "Plane-wave PAW DFT in VASP 6.6.1, in r²SCAN, RPBE and PBEsol, all on that one structure, with a cutoff of 450 eV, real-space projectors, Gaussian smearing of 0.15 eV, a Γ-centred 3×3 mesh, and the Coulomb kernel cut off across the vacuum. The PAW files are Ti_sv, N_GW and Cl_GW. Each energy is the difference of two self-consistent total energies, with and without the hole (ΔSCF). The hole is spherical and has no spin, and the rest of the core is frozen. The runs are spin-polarised, with a free moment. The electron goes to the Fermi level. Our own classical correction, for a charge and its mirror image with the calculated dipole, takes out the repulsion of the hole's periodic images. Charges are Bader's, from critic2, and count the hole's own. They're only a rough guide to a shift, since a hole makes its atom's basin swell, and the border between two atoms of one element moves easily. So a species' gain of Bader electrons overstates what the hole draws from the slab, most of all where its atom is bonded to the surface. A bond here is a distance within about 0.4 Å of the sum of two covalent radii.", "scale": "The calculation gives only differences, so each functional is made to match one measured line of each element, which no shift depends on: Ti 2p3/2 at 453.8 eV from the Fermi level in titanium (as given by the X-Ray Data Booklet); Cl 2p3/2 at 207.39 eV in HCl gas (as given by Beach, 1985); N 1s at 405.52 eV in NH3 gas (as given by Jana and Herbert, 2023).", "known_errors": "Our lab check was on faces of metals, clean and with atoms or small molecules. r²SCAN missed 19 measured shifts of the substrate's own top atoms by 0.07 eV on average, or 20% of their mean size (RPBE by 0.06 eV and PBEsol by 0.06 eV), and by 0.1 at most, and had the right sign in 15 of the 15 of 0.2 eV or more. It missed 34 binding energies by 0.20 eV on average, or 0.05% (RPBE by 0.26 eV and PBEsol by 0.27 eV), and by 0.7 at most. In a change of those from one species or surface to another it missed by 0.29 eV, or 23% of the changes' mean size. That met our own marks. It had no case like this one, with such a species on this sort of substrate, so these values' errors may be larger. A transition metal's own line in a compound is less sure: r²SCAN missed 6 measured shifts of Ti, Cr, Fe and Co between gases by 0.45 eV on average, or 18% (HSE06 by 0.30 eV). The scale of Ti is set in a metallic crystal, and carries over to other materials less well. On such scales r²SCAN's binding energies of gases were off from measurements by -0.1 to +0.1 eV for Sn, -1.2 to -0.3 eV for Ti, -1.1 to -0.3 eV for Cr, +0.3 to +0.4 eV for Fe and +0.2 to +0.9 eV for Co (at most 0.3%), and no other element was tested. A distance between such a line and another element's has that error too, and shifts between like compounds should be surer. On the molecules by which we chose the PAW files, r²SCAN's shifts differed on average from those of all-electron PySCF, whose whole core relaxes, by 0.09 eV for Ti (3%; 3 molecules; 0.10 eV in the final-state part alone), 0.09 eV for Cl (3%; 7 molecules; 0.03 eV in the final-state part alone) and 0.04 eV for N (1%; 8 molecules; 0.02 eV in the final-state part alone). In tests on Al, Cu or Ru, a line moved by 0.02 eV on average and 0.07 at most with the holes twice as far apart, at the same coverage (6 holes, in PBEsol); by 0.01 eV on average and 0.02 at most with a finer k-mesh (6 holes, in PBEsol); by 0.04 eV on average and 0.14 at most with a cutoff of 600 eV and exact projectors (6 holes, in r²SCAN). At the top of a tall species the holes' distance moved one by 0.11 eV. No thicker slab of a metal was tested. No shift of a surface species from a free molecule was checked against measurements, and such a one also has the error of the face's vacuum level. The lines are for this coverage, and include the field of the species in the other cells. In three PBEsol tests outside metals, a quarter of the coverage moved a line by 0.14 to 0.37 eV, or 14 to 27% of the species' change to the vacuum level. A line also depends on its structure: bonds 0.02 Å shorter moved one molecule's Hf 4f by 0.22 eV.", "doubts_on_the_structure": ["The single point of the path's end has a force of 0.28 eV/Å, where the run that made its structure had 0.02. That run had no spin, and the single point has moments."], "substrate": {"about": "Its own lines are of a hole in a supercell of 128 atoms of the bulk crystal, at the slab's calculated lattice. The scales' crystals have lattices of their own, so even a pure metal's line can differ a little from the one that sets its scale.", "binding_energy_eV": {"Ti 2p3/2": {"RPBE": 454.75, "PBEsol": 454.76}, "N 1s": {"RPBE": 397.22, "PBEsol": 397.43}}, "clean_face's_work_function_eV": {"r²SCAN": 2.71, "RPBE": 2.63, "PBEsol": 2.91}, "work_function_with_the_species_in_r²SCAN_eV": 4.1}, "lines": [{"line": "Ti 2p3/2", "atom": "Ti1", "which_is": "Ti in Cl3Ti, bonded to 3 Cl, and to N and Ti of the surface", "atoms_like_it_with_itself": 1, "bond_lengths_ang": {"Cl": [2.29, 2.31, 2.31], "surface N": [1.96], "surface Ti": [2.72]}, "height_over_the_clean_face's_outermost_heavy_atom_ang": 2.0, "doubt": "So cases with and without spin compare poorly. In r²SCAN the moments change much with the hole, so that value may include a change of magnetic state.", "binding_energy_eV": {"RPBE": 454.14, "PBEsol": 454.24}, "shifts": [{"from": "the substrate's own line", "eV": {"RPBE": -0.62, "PBEsol": -0.51}, "initial-state_part_in_r²SCAN_eV": 0.11}, {"from": "free TiCl4's Ti bonded to 4 Cl", "eV": {"r²SCAN": -8.55, "RPBE": -7.83, "PBEsol": -7.4}, "initial-state_part_in_r²SCAN_eV": -3.81}], "in_r²SCAN": {"bader_charge_without_and_with_the_hole_e": [1.64, 1.3], "species'_gain_of_bader_electrons_with_the_hole": 1.33, "moment_without_and_with_the_hole_muB": [2.17], "correction_for_the_hole's_images_already_included_eV": -0.01}}, {"line": "Cl 2p3/2", "atom": "Cl2", "which_is": "Cl, bonded to Ti of the surface", "atoms_like_it_with_itself": 1, "bond_lengths_ang": {"surface Ti": [2.33]}, "height_over_the_clean_face's_outermost_heavy_atom_ang": 2.4, "binding_energy_eV": {"RPBE": 198.02, "PBEsol": 198.0}, "shifts": [{"from": "free TiCl4's Cl bonded to Ti", "eV": {"r²SCAN": -5.37, "RPBE": -5.27, "PBEsol": -5.12}, "initial-state_part_in_r²SCAN_eV": -3.29}], "in_r²SCAN": {"bader_charge_without_and_with_the_hole_e": [-0.67, 0.0], "species'_gain_of_bader_electrons_with_the_hole": 0.53, "correction_for_the_hole's_images_already_included_eV": -0.03}}, {"line": "Cl 2p3/2", "atom": "Cl3", "which_is": "Cl in Cl3Ti, bonded to Ti, and to Ti of the surface", "atoms_like_it_with_itself": 3, "bond_lengths_ang": {"Ti": [2.31], "surface Ti": [2.59]}, "height_over_the_clean_face's_outermost_heavy_atom_ang": 2.5, "binding_energy_eV": {"RPBE": 199.3, "PBEsol": 199.33}, "shifts": [{"from": "free TiCl4's Cl bonded to Ti", "eV": {"r²SCAN": -4.09, "RPBE": -3.99, "PBEsol": -3.8}, "initial-state_part_in_r²SCAN_eV": -1.7}], "in_r²SCAN": {"bader_charge_without_and_with_the_hole_e": [-0.67, -0.06], "species'_gain_of_bader_electrons_with_the_hole": 0.7, "range_of_the_like_atoms'_initial-state_shifts_from_this_one_eV": [-0.13, 0.04], "correction_for_the_hole's_images_already_included_eV": -0.01}}, {"line": "Ti 2p3/2", "atom": "Ti4", "which_is": "surface Ti bonded to 5 N, and to Cl and Ti of the species", "atoms_like_it_with_itself": 1, "bond_lengths_ang": {"N": [2.09, 2.13, 2.13, 2.14, 2.19], "species Cl": [2.54], "species Ti": [2.72]}, "height_over_the_clean_face's_outermost_heavy_atom_ang": 0.0, "binding_energy_eV": {"RPBE": 454.67, "PBEsol": 454.67}, "shifts": [{"from": "the substrate's own line", "eV": {"r²SCAN": -0.1, "RPBE": -0.08, "PBEsol": -0.08}, "initial-state_part_in_r²SCAN_eV": -0.1}], "in_r²SCAN": {"bader_charge_without_and_with_the_hole_e": [1.75, 1.39], "moment_without_and_with_the_hole_muB": [0.0, -0.25], "correction_for_the_hole's_images_already_included_eV": 0.0}}, {"line": "N 1s", "atom": "N5", "which_is": "surface N bonded to 5 Ti, and to Ti of the species", "atoms_like_it_with_itself": 1, "bond_lengths_ang": {"Ti": [2.07, 2.18, 2.18, 2.19, 2.22], "species Ti": [1.96]}, "height_over_the_clean_face's_outermost_heavy_atom_ang": 0.1, "binding_energy_eV": {"RPBE": 397.47, "PBEsol": 397.69}, "shifts": [{"from": "the substrate's own line", "eV": {"RPBE": 0.26, "PBEsol": 0.25}, "initial-state_part_in_r²SCAN_eV": 0.24}], "in_r²SCAN": {"bader_charge_without_and_with_the_hole_e": [-1.84, -1.54], "correction_for_the_hole's_images_already_included_eV": 0.0}}, {"line": "Ti 2p3/2", "atom": "Ti6", "which_is": "surface Ti bonded to 5 N, and to Cl of the species", "atoms_like_it_with_itself": 2, "bond_lengths_ang": {"N": [2.07, 2.09, 2.12, 2.15, 2.18], "species Cl": [2.61]}, "height_over_the_clean_face's_outermost_heavy_atom_ang": 0.0, "binding_energy_eV": {"RPBE": 454.85, "PBEsol": 454.85}, "shifts": [{"from": "the substrate's own line", "eV": {"r²SCAN": 0.05, "RPBE": 0.09, "PBEsol": 0.1}, "initial-state_part_in_r²SCAN_eV": 0.21}], "in_r²SCAN": {"bader_charge_without_and_with_the_hole_e": [1.82, 1.44], "moment_without_and_with_the_hole_muB": [0.0, -0.2], "correction_for_the_hole's_images_already_included_eV": 0.0}}, {"line": "Ti 2p3/2", "atom": "Ti7", "which_is": "surface Ti bonded to 5 N, and to Cl of the species", "atoms_like_it_with_itself": 1, "bond_lengths_ang": {"N": [2.06, 2.11, 2.13, 2.16, 2.22], "species Cl": [2.33]}, "height_over_the_clean_face's_outermost_heavy_atom_ang": 0.1, "binding_energy_eV": {"RPBE": 455.26, "PBEsol": 455.24}, "shifts": [{"from": "the substrate's own line", "eV": {"RPBE": 0.5, "PBEsol": 0.49}, "initial-state_part_in_r²SCAN_eV": 0.62}], "in_r²SCAN": {"bader_charge_without_and_with_the_hole_e": [1.94, 1.57], "moment_without_and_with_the_hole_muB": [0.0, 0.16], "correction_for_the_hole's_images_already_included_eV": 0.0}}], "agreement_of_the_functionals": {"shifts_whose_sign_they_agree_on": 6, "shifts_whose_sign_they_disagree_on": 0, "other_shifts_within_0.1_eV_of_zero_in_one_or_more": 2, "their_mean_span": "0.31 eV, or 12% of the shifts' mean size"}, "clean_face's_top_atoms'_binding_energies_in_r²SCAN_eV": ["N bonded to 5 Ti, 0.0 Å deep: 396.83", "Ti bonded to 5 N, 0.2 Å deep: 454.80", "N bonded to 6 Ti, 2.2 Å deep: 397.44", "Ti bonded to 6 N, 2.2 Å deep: 454.55"], "structure": {"about": "In Å, with z along the outward normal. The atoms with lines are numbered, and the rest of the species and the slab's nearest atoms follow.", "cell_ang": [[10.77, 0.0, 0.0], [0.0, 10.77, 0.0], [0.0, 0.0, 19.0]], "atoms": ["Ti1 0.00 0.00 0.00", "Cl2 -5.91 -1.17 0.41", "Cl3 0.98 -2.02 0.54", "Ti4 -1.80 -0.34 -2.01", "N5 0.35 0.08 -1.93", "Ti6 -0.07 2.22 -2.05", "Ti7 -5.85 -1.18 -1.92", "Cl -2.19 -0.42 0.50", "Cl 0.17 2.24 0.56", "N -3.85 -0.76 -2.10", "Ti 0.32 0.07 -4.00", "N -0.49 4.24 -2.03", "N -0.07 2.15 -4.13", "N -5.46 -3.25 -2.05", "N 2.02 2.58 -2.05", "N -1.73 -0.33 -4.13", "N -7.94 -1.58 -2.09", "N -2.17 1.75 -2.04", "N -1.33 -2.43 -2.05", "N -6.28 0.93 -2.05", "Ti 0.76 -2.06 -2.04", "N -5.87 -1.16 -4.13", "Ti 2.52 0.50 -2.16", "Ti -0.49 4.20 -4.16", "Ti 1.60 4.65 -2.17", "Ti 1.98 2.55 -4.17", "Ti -3.40 -2.84 -2.16", "Ti -4.25 1.33 -2.16", "Ti -2.58 3.81 -2.16", "Ti -3.81 -0.75 -4.17", "Ti -7.51 -3.65 -2.16", "Ti -2.12 1.72 -4.16", "Ti -1.31 -2.38 -4.17"]}, "run_times": ["the ground state of a slab in VASP, in PBEsol and then RPBE and then r²SCAN (109 atoms): 6,961 s on 16 vCPUs (AMD EPYC).", "a core hole of a slab in VASP, in PBEsol and then RPBE and then r²SCAN, 7 runs (109 atoms): 6,552 to 12,701 s each on 16 vCPUs (AMD EPYC, Intel Xeon)."]}